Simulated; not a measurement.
{"formula": "Cu2CdGeTe2Se2", "space_group": "Fmm2", "property": "point defect", "of": {"defect": "Mn on Cu's site"}, "method": {"name": "HSE06 supercell at one k-point, with the atoms held where r²SCAN+rVV10 left them after a search in PBEsol, and corrected for its size", "program": "VASP 6.6.1, with our DFT code for the band gap and the permittivities, and pydefect 0.10.1 for the correction", "known_error": "Twelve levels of V to Ni in five semiconductors, none an oxide or halide, lay 0.2 eV too near the valence band on average and up to 0.75; those tests had no host whose gap r²SCAN closes."}, "notes": ["Where Mn has a partly filled d or f shell, its levels are less sure, since its structures and spins come from semilocal functionals, and a hybrid too can misplace such a shell.", "Only the nearest neighbours are listed, so longer bonds may be left out.", "The remaining notes are on the crystal's structure and ground state.", "r²SCAN+rVV10 puts Cu's and Ag's filled d levels too high, so such a compound's gap is typically 0.6 to 1.1 eV too narrow, and can close."], "caution": "Some of these results are doubtful; see the notes after them.", "structure": {"cell": {"a": 8.407, "b": 8.452, "c": 11.439}, "sites": [["Cu", "8b", 0.25, 0.25, 0], ["Cd", "4a", 0, 0, 0.2255], ["Ge", "4a", 0, 0, 0.732], ["Te", "8c", 0, 0.2381, 0.8752], ["Se", "8d", 0.2285, 0, 0.6016]], "relaxed_in": "r²SCAN+rVV10", "starting_structure": "a calculated one from the Open Quantum Materials Database"}, "values": {"host_band_gap_eV": 0.61, "stable_charges": [1, 0], "further_charges_may_be_stable": true, "transition_levels": [{"charges": "+1/0", "above_valence_band_eV": null, "below_conduction_band_eV": null}]}, "ground_state": {"method": "r²SCAN+rVV10", "program": "our DFT code", "energy_above_hull_meV_per_atom": 30, "magnetic_order": "none"}, "notes_on_the_results": {"notes": ["Charges from +4 to −2 were calculated, in a supercell of 48 atoms whose images lie 11.0 Å apart. There, at one mean-value k-point, away from Γ, VASP relaxed 38 defect structures with PBEsol, and then, with r²SCAN+rVV10, the best at each charge that the defect held. A relaxation stops, often at its first step in the second functional, once it is predicted to gain under 4 meV more in the first or 8 meV in the second, and that gain is counted. One that runs out of steps may have up to 50 meV left. The size correction (after Kumagai and Oba) uses a static permittivity of 12.8 to 13.6 by axis, from our DFT code's perturbation theory with r²SCAN. That functional gives this crystal a direct gap of only 0.06 eV, so the permittivity is a rough one, from a coarse k-mesh that avoids the points of high symmetry.", "VASP then ran HSE06 on four of the defect's structures and on the perfect cell, with the atoms held. Those are the states that were stable in r²SCAN or might become so, with any other spin that lay lowest in PBEsol but that neither of the two could hold, and the hybrid hasn't tested any other charge. The valence-band top is the perfect cell's highest level, moved by r²SCAN's step from its k-point to the true top, and the gap of 0.6 eV is HSE06's by our DFT code. Spin–orbit coupling is left out, and may narrow that gap by up to a few tenths of an eV.", "As the Fermi level rises through the gap, the defect's charge goes from +1 to 0. (+1/0) isn't settled: at a charge of 0, a further electron may well be held like the one before it, but this method can't show by how much. It isn't known whether the defect can turn negative.", "Counting from the valence-band top, the study from r²SCAN+rVV10's energies, in the same gap, has (+1/0) not settled.", "At a charge of +1, with five unpaired electrons and 97% of the atoms' spin on one Mn, it has 2 Se at 2.52 Å and 2 Te at 2.70 Å, where Cu had 2 Se at 2.42 Å and 2 Te at 2.54 Å.", "In HSE06 some of the charge is in a band at a charge of +2 and −2, so those are left out.", "These further numbers aren't settled. By HSE06's own states, at +2, +1, 0 and −2, (+1/0) lies 0.51 eV inside the conduction band. The energy of so spread an electron depends on the cell. At its one k-point, the perfect crystal's lowest empty level lies 0.79 eV above the conduction-band bottom, and the electron gains up to 0.11 eV by exchange with itself.", "In r²SCAN+rVV10 the crystal's bands meet or nearly do, so its step to the valence-band top is rough."]}, "run_times": {"this_property": ["Our DFT code, r²SCAN single point, 2 runs (8 atoms): 12 s (4×4×4 k-mesh) and 37 s (432 k-points) on 4 vCPUs (AMD EPYC).", "Our DFT code, r²SCAN single point with band energies (8 atoms, 245 k-points, bands at 183 k-points): 16 s on 16 vCPUs (AMD EPYC).", "Our DFT code, r²SCAN single point with band energies, 3 runs (8 atoms): from 17 s (5×5×5 k-mesh, bands at 4 k-points) to 25 s (245 k-points, bands at 4 k-points) on 4 vCPUs (AMD EPYC), summing to 64 s.", "Our DFT code, HSE06 single point with band energies, 2 runs (8 atoms, 75 k-points): 90 s (bands at 4 k-points) and 1.7 min (bands at 3 k-points) on 16 vCPUs (AMD EPYC).", "Our DFT code, HSE06 single point (8 atoms, 75 k-points): 66 s on 16 vCPUs (AMD EPYC).", "Our DFT code, r²SCAN DFPT permittivity and Born charges with their ground state (8 atoms, 45 k-points): 14 min on 4 vCPUs (AMD EPYC).", "Our DFT code, r²SCAN DFPT Γ-point phonons with their ground state (8 atoms, 45 k-points): 14 min on 16 vCPUs (AMD EPYC).", "pydefect, finite-size charge corrections, 44 runs: 1 to 3 s each on 4 vCPUs, summing to 98 s.", "Its runs, timed or not, include those on the perfect crystal, and the semilocal search for the defect's structures."]}}